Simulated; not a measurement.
{"formula": "Cs4Au2Cl", "space_group": "Fdd2", "property": "Bader charges", "method": {"name": "r²SCAN, with Bader's analysis of the density", "program": "our DFT code", "known_error": "In our tests on over 100 crystals, our DFT code's and VASP's mean charges of an element differed by 0.01 e in the median, and by about 0.3 e at most, in perchlorates, where our DFT code's match a calculation with all the electrons."}, "notes": ["Sites are numbered by element in the order of the structure's list, and are given only where an element's atoms differ by 0.05 e or more.", "A Bader charge is not an oxidation state: in a salt it's usually smaller, and in an alloy it also counts how the atoms share the space.", "Our own script averages the atoms' charges, and gives any maximum of the density on a bond between two like atoms of a non-metal or metalloid to those atoms.", "Electrons between the atoms, as in an electride, count as an atom's unless the density has a maximum there.", "The values leave out spin–orbit coupling.", "The remaining notes are on the crystal's structure and ground state.", "r²SCAN can give a metal moments that are too large, or that the real one lacks, and can choose the wrong order."], "caution": "The crystal's structure or ground state is in some doubt; see the notes after the results.", "structure": {"cell": {"a": 17.299, "b": 17.097, "c": 10.123}, "sites": [["Cs", "16b", 0.1221, 0.0766, 0], ["Cs", "16b", 0.1233, 0.3343, 0.7271], ["Au", "16b", 0.0072, 0.2512, 0.988], ["Cl", "8a", 0, 0, 0.2423]], "relaxed_in": "r²SCAN", "starting_structure": "a calculated one from the Alexandria database"}, "values": {"mean_charges_e": {"Cs": 0.72, "Au": -0.9, "Cl": -0.87}, "charges_of_unlike_sites_e": {"Cs1": 0.67, "Cs2": 0.77}, "mean_basin_volumes_Å3": {"Cs": 48.4, "Au": 55.1, "Cl": 41.1}, "electrons_outside_the_atoms_per_formula_unit": 0.2}, "ground_state": {"method": "r²SCAN", "program": "our DFT code", "energy_above_hull_meV_per_atom": 60, "magnetic_order": "ferromagnetic", "kind_of_order_is_decided_in_this_method": false}, "notes_on_the_results": {"notes": ["The density has maxima away from the nuclei, whose 0.20 electrons per formula unit belong to no atom.", "The basins leave out 8% of the cell, where the density is under 0.001 electrons per bohr³ or belongs to no atom.", "The remaining notes are on the crystal's structure and ground state.", "The magnetic order is undecided, since a rougher run with opposed spins, which are slight within the atomic spheres, ended near or below parallel spins and wasn't followed up.", "Spin–orbit coupling takes the ground state's density of states at the Fermi level from 0.21 to 0.27 per eV per atom."]}, "run_times": {"this_property": ["Our DFT code, r²SCAN single point with Bader charges (14 atoms, 5×5×5 k-mesh, spin-polarised): 2.7 min on 16 vCPUs (Intel Xeon)."]}}